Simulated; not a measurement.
{"material": "amorphous Si₅₆Mg₄₄ oxide", "nominal_atomic_percent": {"Mg": 17.19, "O": 60.94, "Si": 21.88}, "how_its_cells_were_made": "The learned potential PET-MAD-S 1.6 cooled 6 melts of about 100 atoms (starting temperature 3500 to 4200 K) at 77 to 93 K/ps, with its pressure corrected to DFT's, to 45% of their starting temperature, and then to 300 K in a few ps. VASP, in r²SCAN+rVV10 without spin, then relaxed each glass's atoms and volume at 0 K. Springs kept the hot anions from pairing. So fast a quench leaves more disorder than a real glass has, and the composition may really crystallise or unmix.", "cell": "Number 5 of 6. One cell's values scatter about the glass's.", "atoms_in_the_cell": {"Mg": 17, "O": 61, "Si": 22}, "structure": {"method": "A learned potential's quench, last relaxed in r²SCAN+rVV10 by our DFT code.", "cubic_cell_side_angstrom": 10.704, "positions_angstrom": {"Mg": [[0.01, 0.56, 9.69], [6.44, 3.63, 2.79], [5.86, 4.45, 5.71], [2.56, 10.03, 1.39], [9.95, 4.64, 2.55], [5.94, 10.54, 0.56], [7.0, 7.29, 8.99], [2.92, 4.79, 6.4], [10.4, 0.32, 6.75], [5.08, 0.86, 7.75], [10.16, 3.87, 10.31], [7.22, 5.2, 0.34], [2.06, 6.33, 9.41], [7.53, 1.79, 9.74], [10.49, 4.55, 5.61], [7.45, 1.92, 5.87], [2.99, 10.11, 6.3]], "O": [[7.0, 10.38, 9.62], [3.73, 8.23, 6.27], [1.72, 1.4, 1.74], [8.74, 3.25, 9.02], [0.51, 3.76, 1.34], [2.96, 6.17, 7.73], [7.65, 7.05, 2.84], [2.89, 5.8, 0.55], [2.64, 10.31, 3.35], [1.08, 6.17, 2.56], [5.46, 4.64, 1.31], [3.21, 3.29, 0.97], [8.21, 3.53, 1.78], [7.54, 8.8, 7.46], [2.93, 8.2, 9.07], [9.41, 1.63, 0.21], [6.94, 4.94, 4.14], [4.11, 10.16, 0.07], [9.11, 1.25, 2.86], [7.24, 9.65, 4.78], [2.72, 8.19, 1.54], [6.73, 9.28, 2.06], [7.37, 3.67, 6.73], [0.37, 5.37, 9.14], [4.34, 4.55, 9.63], [1.42, 3.67, 7.21], [3.38, 2.07, 3.79], [1.13, 9.67, 6.41], [1.51, 5.3, 5.08], [1.64, 10.24, 10.21], [0.79, 1.21, 4.25], [7.63, 7.11, 5.49], [3.62, 10.39, 8.15], [9.26, 5.27, 7.28], [0.22, 7.26, 7.17], [4.57, 3.81, 7.03], [5.34, 7.48, 8.22], [3.28, 2.32, 8.6], [9.31, 10.61, 8.38], [5.77, 2.36, 8.98], [6.86, 7.21, 0.3], [1.18, 2.68, 9.95], [5.93, 2.5, 4.49], [0.72, 7.18, 0.21], [6.98, 1.44, 1.07], [0.58, 7.78, 4.59], [4.6, 5.89, 5.43], [9.26, 1.34, 5.51], [5.24, 8.24, 4.07], [9.3, 7.23, 9.26], [9.27, 5.6, 0.65], [0.87, 1.21, 7.97], [9.1, 8.26, 1.01], [4.4, 0.72, 5.84], [2.97, 7.17, 3.94], [9.5, 5.77, 4.19], [5.36, 0.21, 3.41], [10.11, 3.38, 4.1], [9.47, 9.09, 5.84], [7.22, 5.31, 8.99], [6.99, 0.63, 7.23]], "Si": [[7.96, 6.17, 4.18], [9.98, 1.8, 4.14], [1.91, 6.9, 1.35], [7.92, 8.64, 5.86], [7.75, 10.28, 8.2], [3.85, 7.5, 7.82], [4.73, 1.37, 4.42], [4.21, 7.33, 4.93], [1.51, 6.55, 4.11], [6.11, 9.5, 3.61], [8.48, 1.92, 1.51], [2.12, 1.08, 3.34], [9.79, 7.05, 0.15], [0.25, 8.41, 6.01], [3.07, 9.81, 9.55], [10.17, 6.28, 8.2], [8.05, 4.32, 8.02], [4.05, 4.59, 0.52], [7.57, 7.94, 1.52], [1.67, 2.8, 0.85], [1.69, 2.52, 8.3], [4.57, 3.35, 8.56]]}}, "density": {"method": "The volume that VASP's r²SCAN+rVV10 gave after the learned potential's quench.", "known_error": "It was 4% from the measured density (root mean square) in 45 oxide glasses and dense films.", "g_per_cm3": 2.72}, "thermal_conductivity": {"method": "Calculated by the harmonic theory of Allen and Feldman, in r²SCAN+rVV10 without spin, by our plane-wave PAW DFT code. That relaxed the cell's atoms again at its volume, to 0.003 eV/Å, and found its force constants by perturbation theory, at 500 eV and Γ. They were interpolated to 4×4×4 wavevectors, with the long-ranged forces of the Born charges. A mode's diffusivity sums its couplings to the others by the heat flux, and we gave that sum's delta function a Gaussian's standard deviation of 1.4 meV, which is four spacings of the lower half of the modes. The modes have Bose–Einstein statistics, and the structure is frozen at every temperature. Anharmonicity, the long free paths of sound waves, any electrons' heat and a film's interfaces are left out.", "known_error": "It usually reads low, and it failed its check on films. For about 55 bulk oxide glasses at room temperature, it gave a median 0.8 of the measured value, and 0.65 to 1.1 for eight in ten. About a quarter of those were measured as diffusivities, which we multiplied by our own heat capacities. For 19 oxide and nitride films the median was 0.8 too, but that range was 0.5 to 1.6, and it predicted the changes between one laboratory's films no better than assuming none. In–Zn and In–Ga–Zn oxides read 0.45 to 0.75, and no oxide of Hf or Zr could be checked. Other temperatures are nearly unchecked, and the cold values can be much lower still, as Si₃N₄'s was at 100 K.", "at_300_k_w_per_m_k": 1.08, "along_x_y_and_z_at_300_k_w_per_m_k": [1.14, 0.92, 1.17], "by_temperature_w_per_m_k": {"100 K": 0.507, "150 K": 0.735, "200 K": 0.891, "250 K": 0.999, "300 K": 1.08, "400 K": 1.18, "500 K": 1.23, "600 K": 1.27}}, "dielectric_response": {"method": "Perturbation theory in r²SCAN+rVV10 by our DFT code, on a shifted 2×2×2 mesh, with the ions' part from the harmonic modes at Γ. One soft mode can dominate that part in a cell.", "known_error": "These weren't themselves checked against measurements. In 356 oxide cells both constants were a median 2% above those of a method in VASP, whose static constant erred by about 25% against measured oxides. That one was 1.6 to 1.8 times too high for five of nine films with much La or Zr, and only 0.4 to 0.6 of the four highest measured constants, those of Nb₂O₅, SrTa₂O₆, LaLuO₃ and a bismuth borate.", "electronic_dielectric_constant": 2.51, "static_dielectric_constant": 6.51, "mean_born_charges_e": {"Mg": 2.05, "O": -1.68, "Si": 3.08}}, "run_times": ["r²SCAN+rVV10 relaxation, perturbation theory with a field and Allen–Feldman sums in our DFT code (100 atoms): 423 s on 16 vCPUs (AMD EPYC)."]}